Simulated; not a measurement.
{"formula": "Fe3Ir3Ga2", "space_group": "Pmmm", "property": "Bader charges", "method": {"name": "r²SCAN, with Bader's analysis of the density", "program": "our DFT code", "known_error": "In our tests on over 100 crystals, our DFT code's and VASP's mean charges of an element differed by 0.01 e in the median, and by about 0.3 e at most, in perchlorates, where our DFT code's match a calculation with all the electrons."}, "notes": ["Sites are numbered by element in the order of the structure's list, and are given only where an element's atoms differ by 0.05 e or more.", "A Bader charge is not an oxidation state: in a salt it's usually smaller, and in an alloy it also counts how the atoms share the space.", "Our own script averages the atoms' charges, and gives any maximum of the density on a bond between two like atoms of a non-metal or metalloid to those atoms.", "Electrons between the atoms, as in an electride, count as an atom's unless the density has a maximum there.", "The values leave out spin–orbit coupling.", "The remaining notes are on the crystal's structure and ground state.", "r²SCAN puts the magnetic metals Cr, Fe and Co too low in energy beside many of their compounds, so one that has been made can seem unstable, most of all where that element is among its competing phases.", "r²SCAN can give a metal moments that are too large, or that the real one lacks, and can choose the wrong order."], "caution": "The crystal's structure or ground state is in some doubt; see the notes after the results.", "values": {"mean_charges_e": {"Fe": 0.55, "Ir": -0.99, "Ga": 0.66}, "charges_of_unlike_sites_e": {"Fe1": 0.26, "Fe2": 0.69, "Ir1": -1.0, "Ir2": -1.14, "Ir3": -0.82}, "mean_basin_volumes_Å3": {"Fe": 10.4, "Ir": 18.2, "Ga": 10.4}}, "structure": {"cell": {"a": 4.206, "b": 4.275, "c": 5.932}, "sites": [["Fe", "1a", 0, 0, 0], ["Fe", "2s", 0.5, 0, 0.2432], ["Ir", "1c", 0, 0, 0.5], ["Ir", "1f", 0.5, 0.5, 0], ["Ir", "1h", 0.5, 0.5, 0.5], ["Ga", "2r", 0, 0.5, 0.2479]], "relaxed_in": "r²SCAN", "starting_structure": "a calculated one from the Alexandria database"}, "ground_state": {"method": "r²SCAN", "program": "our DFT code", "energy_above_hull_meV_per_atom": 55, "magnetic_order": "antiferromagnetic", "kind_of_order_is_decided_in_this_method": false}, "notes_on_the_results": {"notes": ["The remaining notes are on the crystal's structure and ground state.", "The crystal lies 55 meV per atom above another structure of this formula, one from our own calculations in space group Ibam.", "The magnetic order is undecided, since the lowest states are too close to rank with confidence."]}, "run_times": {"this_property": ["Our DFT code, r²SCAN single point with Bader charges (16 atoms, 432 k-points, spin-polarised): 44 s on 16 vCPUs (AMD EPYC)."]}}